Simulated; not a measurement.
{"formula": "TiRh", "space_group": "P4/mmm", "property": "sound and Debye temperature", "units": {"longitudinal speed of sound": "km/s", "transverse speed of sound": "km/s", "Debye temperature": "K"}, "notes": ["The starting structure is a calculated one from the Materials Project, with 2 atoms in the primitive cell.", "Each ground state has the lowest of a few collinear magnetic orders, which needn't be the real crystal's.", "A method without structure_from relaxed the crystal itself. Its time sums all of its runs on this crystal, with any search of magnetic orders. A method with structure_from starts from that ground state, whose runs its time leaves out, and so does one with relaxed_again_from, which then relaxes the crystal by its own method. Runs on elements and free atoms, which many crystals share, are mostly left out too. Machines differ, so like runs' times can differ severalfold. K-points are counted before symmetry."], "calculated": {"the local density approximation": [{"method": "LDA, from the elastic constants", "program": "our DFT code", "structure_from": "LDA", "calculation": "Christoffel's equation for sound", "values": {"longitudinal speed of sound": 5.82, "transverse speed of sound": 2.52, "Debye temperature": 351}, "vCPU_hours": 0.14, "longest_run": "Our DFT code, LDA relaxation in a fixed cell for the elastic constants (2 atoms, 18,816 k-points, 1 step): 10 s on 16 vCPUs (AMD EPYC)"}], "GGAs": [{"method": "AM05, from the elastic constants", "program": "VASP 6.6.1", "structure_from": "AM05", "calculation": "Christoffel's equation for sound", "values": {"longitudinal speed of sound": 5.72, "transverse speed of sound": 2.55, "Debye temperature": 351}}, {"method": "BLYP, from the elastic constants", "program": "our DFT code", "structure_from": "BLYP", "calculation": "Christoffel's equation for sound", "values": {"longitudinal speed of sound": 5.23, "transverse speed of sound": 2.13, "Debye temperature": 287}, "vCPU_hours": 0.12, "longest_run": "Our DFT code, BLYP relaxation in a fixed cell for the elastic constants (2 atoms, 17,496 k-points, 1 step): 8 s on 16 vCPUs (AMD EPYC)"}, {"method": "PBE, from the elastic constants", "program": "our DFT code", "structure_from": "PBE", "calculation": "Christoffel's equation for sound", "values": {"longitudinal speed of sound": 5.55, "transverse speed of sound": 2.44, "Debye temperature": 333}, "vCPU_hours": 0.18, "longest_run": "Our DFT code, PBE relaxation in a fixed cell for the elastic constants (2 atoms, 17,496 k-points, 1 step): 16 s on 16 vCPUs (Intel Xeon)"}, {"method": "PBEsol, from the elastic constants", "program": "our DFT code", "structure_from": "PBEsol", "calculation": "Christoffel's equation for sound", "values": {"longitudinal speed of sound": 5.74, "transverse speed of sound": 2.54, "Debye temperature": 350}, "vCPU_hours": 0.15, "longest_run": "Our DFT code, PBEsol relaxation in a fixed cell for the elastic constants (2 atoms, 18,816 k-points, 1 step): 13 s on 16 vCPUs (AMD EPYC)"}, {"method": "revPBE, from the elastic constants", "program": "our DFT code", "structure_from": "revPBE", "calculation": "Christoffel's equation for sound", "values": {"longitudinal speed of sound": 5.47, "transverse speed of sound": 2.42, "Debye temperature": 327}, "vCPU_hours": 0.14, "longest_run": "Our DFT code, revPBE relaxation in a fixed cell for the elastic constants (2 atoms, 17,496 k-points, 1 step): 10 s on 16 vCPUs (AMD EPYC)"}, {"method": "RPBE, from the elastic constants", "program": "our DFT code", "structure_from": "RPBE", "calculation": "Christoffel's equation for sound", "values": {"longitudinal speed of sound": 5.44, "transverse speed of sound": 2.41, "Debye temperature": 325}, "vCPU_hours": 0.11, "longest_run": "Our DFT code, RPBE relaxation in a fixed cell for the elastic constants (2 atoms, 17,496 k-points, 1 step): 9 s on 16 vCPUs (AMD EPYC)"}], "GGAs with dispersion forces": [{"method": "BEEF-vdW, from the elastic constants", "program": "VASP 6.6.1", "structure_from": "BEEF-vdW", "calculation": "Christoffel's equation for sound", "values": {"longitudinal speed of sound": 5.46, "transverse speed of sound": 2.39, "Debye temperature": 325}}, {"method": "optB86b-vdW, from the elastic constants", "program": "VASP 6.6.1", "structure_from": "optB86b-vdW", "calculation": "Christoffel's equation for sound", "values": {"longitudinal speed of sound": 5.63, "transverse speed of sound": 2.45, "Debye temperature": 336}}, {"method": "optB88-vdW, from the elastic constants", "program": "VASP 6.6.1", "structure_from": "optB88-vdW", "calculation": "Christoffel's equation for sound", "values": {"longitudinal speed of sound": 5.52, "transverse speed of sound": 2.34, "Debye temperature": 320}}, {"method": "PBE+D3, from the elastic constants", "program": "our DFT code", "structure_from": "PBE+D3", "calculation": "Christoffel's equation for sound", "values": {"longitudinal speed of sound": 5.74, "transverse speed of sound": 2.57, "Debye temperature": 355}, "vCPU_hours": 0.13, "longest_run": "Our DFT code, PBE+D3 relaxation in a fixed cell for the elastic constants (2 atoms, 18,816 k-points, 1 step): 9 s on 16 vCPUs (AMD EPYC)"}, {"method": "rev-vdW-DF2, from the elastic constants", "program": "VASP 6.6.1", "structure_from": "rev-vdW-DF2", "calculation": "Christoffel's equation for sound", "values": {"longitudinal speed of sound": 5.61, "transverse speed of sound": 2.44, "Debye temperature": 334}}, {"method": "revPBE+D3, from the elastic constants", "program": "our DFT code", "structure_from": "revPBE+D3", "calculation": "Christoffel's equation for sound", "values": {"longitudinal speed of sound": 5.82, "transverse speed of sound": 2.66, "Debye temperature": 369}, "vCPU_hours": 0.13, "longest_run": "Our DFT code, revPBE+D3 relaxation in a fixed cell for the elastic constants (2 atoms, 18,816 k-points, 1 step): 13 s on 16 vCPUs (Intel Xeon)"}, {"method": "rVV10, from the elastic constants", "program": "VASP 6.6.1", "structure_from": "rVV10", "calculation": "Christoffel's equation for sound", "values": {"longitudinal speed of sound": 5.54, "transverse speed of sound": 2.43, "Debye temperature": 329}}, {"method": "vdW-DF-cx, from the elastic constants", "program": "VASP 6.6.1", "structure_from": "vdW-DF-cx", "calculation": "Christoffel's equation for sound", "values": {"longitudinal speed of sound": 5.69, "transverse speed of sound": 2.5, "Debye temperature": 344}}, {"method": "vdW-DF2, from the elastic constants", "program": "VASP 6.6.1", "structure_from": "vdW-DF2", "calculation": "Christoffel's equation for sound", "values": {"longitudinal speed of sound": 5.16, "transverse speed of sound": 2.11, "Debye temperature": 282}}, {"method": "vdW-DF3-opt2, from the elastic constants", "program": "VASP 6.6.1", "structure_from": "vdW-DF3-opt2", "calculation": "Christoffel's equation for sound", "values": {"longitudinal speed of sound": 5.62, "transverse speed of sound": 2.44, "Debye temperature": 335}}], "meta-GGAs": [{"method": "MS2, from the elastic constants", "program": "VASP 6.6.1", "structure_from": "MS2", "calculation": "Christoffel's equation for sound", "values": {"longitudinal speed of sound": 5.85, "transverse speed of sound": 2.69, "Debye temperature": 368}}, {"method": "OFR2, from the elastic constants", "program": "VASP 6.6.1", "structure_from": "OFR2", "calculation": "Christoffel's equation for sound", "values": {"longitudinal speed of sound": 5.74, "transverse speed of sound": 2.52, "Debye temperature": 347}}, {"method": "revTPSS, from the elastic constants", "program": "VASP 6.6.1", "structure_from": "revTPSS", "calculation": "Christoffel's equation for sound", "values": {"longitudinal speed of sound": 5.79, "transverse speed of sound": 2.61, "Debye temperature": 359}}, {"method": "r²SCAN+D3, from the elastic constants", "program": "our DFT code", "structure_from": "r²SCAN+D3", "calculation": "Christoffel's equation for sound", "magnetic_order_of_its_ground_state": "antiferromagnetic, undecided", "values": {"longitudinal speed of sound": 5.77, "transverse speed of sound": 2.53, "Debye temperature": 349}, "vCPU_hours": 0.88, "longest_run": "Our DFT code, r²SCAN+D3 relaxation in a fixed cell for the elastic constants (4 atoms, 6,875 k-points, spin-polarised, 1 step): 73 s on 16 vCPUs (AMD EPYC)"}, {"method": "r²SCAN+D4, from the elastic constants", "program": "our DFT code", "structure_from": "r²SCAN+D4", "calculation": "Christoffel's equation for sound", "magnetic_order_of_its_ground_state": "antiferromagnetic, undecided", "values": {"longitudinal speed of sound": 5.73, "transverse speed of sound": 2.5, "Debye temperature": 344}, "vCPU_hours": 1.2, "longest_run": "Our DFT code, r²SCAN+D4 relaxation in a fixed cell for the elastic constants (4 atoms, 6,875 k-points, spin-polarised, 1 step): 1.8 min on 16 vCPUs (AMD EPYC)"}, {"method": "r²SCAN, from the elastic constants", "program": "VASP 6.6.1", "structure_from": "r²SCAN", "calculation": "Christoffel's equation for sound", "magnetic_order_of_its_ground_state": "antiferromagnetic, undecided", "values": {"longitudinal speed of sound": 5.67, "transverse speed of sound": 2.47, "Debye temperature": 339}}, {"method": "SCAN, from the elastic constants", "program": "VASP 6.6.1", "structure_from": "SCAN", "calculation": "Christoffel's equation for sound", "values": {"longitudinal speed of sound": 5.9, "transverse speed of sound": 2.69, "Debye temperature": 368}}], "hybrid functionals": [{"method": "r²SCANh, from the polycrystal's moduli", "program": "our DFT code", "structure_from": "r²SCANh", "calculation": "small strains in a hybrid", "magnetic_order_of_its_ground_state": "ferromagnetic, undecided", "notes": ["With unscreened exchange a metal's shear constants may be further off.", "Those differ slightly, which adds to the error of any difference between the runs, and can by itself fail a check."], "caution": "Some of these results are doubtful; see the notes after them.", "values": {"Debye temperature": 413}, "vCPU_hours": 26, "longest_run": "Our DFT code, r²SCANh relaxation in a fixed cell for the elastic constants (4 atoms, 432 k-points, spin-polarised, 5 steps): 12 min on 16 vCPUs (AMD EPYC)", "notes_on_the_results": {"notes": ["Its relaxed structure has 4 atoms in the primitive cell, where the starting one has 2.", "Our DFT code strained the relaxed crystal in r²SCANh. Its largest moment is 0.81 μB. Its stresses are corrected for a coarse k-mesh by runs of r²SCAN.", "r²SCAN has next to no gap there, so that correction is rough.", "With 1,014 k-points on the coarse mesh in place of 432, the bulk and shear moduli are 191 and 78.4 GPa, and single strains' stiffnesses move by up to 2%."]}}]}, "without_a_value": [{"methods": ["small strains in HSE06, on HSE06 in our DFT code"], "why": "It ran, and gave no value of this that we count. Its report says: There are no reliable elastic constants in HSE06. A strained cell lies 1.0 meV per atom higher than it would if its stress were linear in the strain, so the stresses give no reliable elastic constants. That can happen where a strain lets an open shell's orbitals or spins settle into another state, or where the crystal is near an instability."}, {"methods": ["small strains in HSE06, on HSE06+D3 in our DFT code"], "why": "It ran, and gave no value of this that we count. Its report says: There are no reliable elastic constants in HSE06+D3. A strained cell lies 1.0 meV per atom higher than it would if its stress were linear in the strain, so the stresses give no reliable elastic constants. That can happen where a strain lets an open shell's orbitals or spins settle into another state, or where the crystal is near an instability."}, {"methods": ["small strains in a hybrid, on HSEsol in our DFT code"], "why": "It ran, and gave no value of this that we count. Its report says: There are no reliable elastic constants in HSEsol. By its stresses some strain costs next to nothing, or lowers the energy. That shows little in a magnet with next to no gap, since in our tests of HSE06 this calculation made 3 of 14 such crystals seem unstable, bcc Fe and fcc Ni among them."}, {"methods": ["small strains in a hybrid, on PBE0 in our DFT code"], "why": "It ran, and gave no value of this that we count. Its report says: There are no reliable elastic constants in PBE0. The different strains' stresses disagree too much to give reliable elastic constants."}, {"methods": ["small strains in a hybrid, on B3LYP in our DFT code"], "why": "It ran, and gave no value of this that we count. Its report says: There are no reliable elastic constants in B3LYP. A strained cell lies 8.0 meV per atom lower than it would if its stress were linear in the strain, so the stresses give no reliable elastic constants. That can happen where a strain lets an open shell's orbitals or spins settle into another state, or where the crystal is near an instability."}, {"methods": ["small strains in a hybrid, on r²SCAN0 in our DFT code"], "why": "It ran, and gave no value of this that we count. Its report says: There are no reliable elastic constants in r²SCAN0. A strained cell lies 28.0 meV per atom lower than it would if its stress were linear in the strain, so the stresses give no reliable elastic constants. That can happen where a strain lets an open shell's orbitals or spins settle into another state, or where the crystal is near an instability."}, {"methods": ["Christoffel's equation for sound, on LAK in VASP"], "why": "It ran, and gave no value of this that we count. Its report says: Sound, from the elastic constants by VASP's LAK: not settled. A strained cell lies 0.6 meV per atom lower than it would if its stress were linear in the strain, so the stresses give no reliable elastic constants. That can happen where a strain lets an open shell's orbitals or spins settle into another state, or where the crystal is near an instability."}]}